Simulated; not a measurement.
{"formula": "Rb2NaGaI4", "space_group": "P2/m", "property": "effective masses", "method": {"name": "r²SCAN+rVV10 without spin–orbit coupling or phonons, as the bare bands' conductivity masses, averaged over each edge's carriers at 300 K", "program": "The DFT code and BoltzTraP2 26.3.1", "known_error": "In our tests against HSE06 with spin–orbit coupling, r²SCAN's mean masses were 8% off for the electrons of 12 semiconductors and 13% off for the holes of nine, which were mostly too light."}, "notes": ["A carrier's mass is the harmonic mean over directions.", "The distance to the next band is the least at one k-point, among the states within 0.1 eV of the edge.", "Spin–orbit coupling on its heavy atoms can change the masses markedly.", "Coordinates of k are in the reciprocal axes of the conventional cell.", "The remaining notes are on the crystal's structure and ground state.", "The gap of a halide in r²SCAN+rVV10 is typically 25 to 35% too narrow, by our tests."], "structure": {"cell": {"a": 8.399, "b": 4.827, "c": 8.531, "beta": 108.97}, "sites": [["Rb", "1a", 0, 0, 0], ["Rb", "1e", 0.5, 0.5, 0], ["Na", "1f", 0, 0.5, 0.5], ["Ga", "1g", 0.5, 0, 0.5], ["I", "2m", 0.2351, 0, 0.7166], ["I", "2n", 0.2563, 0.5, 0.2815]], "relaxed_in": "r²SCAN+rVV10", "starting_structure": "a calculated one from the Alexandria database"}, "values": {"electron_mass_mₑ": 0.59, "electron_masses_by_direction_mₑ": {"along b": 0.33, "at 8° from the normal to the bc plane": 0.61, "at 8° from c": 2.4}, "electron_density_of_states_mass_mₑ": 0.75, "effective_density_of_conduction_states_at_300_K_per_cm3": 1.6e+19, "conduction_bottom_at": "zone-boundary point k = (0, 0, 0.5)", "distance_to_the_next_conduction_band_eV": 0.6, "hole_mass_mₑ": 2.6, "hole_masses_by_direction_mₑ": {"along a": 1.5, "along b": 2.5, "normal to the ab plane": 13}, "hole_density_of_states_mass_mₑ": 7.9, "effective_density_of_valence_states_at_300_K_per_cm3": 5.6e+20, "valence_top_at": "zone-boundary point k = (0, 0.5, 0.5)", "distance_to_the_next_valence_band_eV": 0.86}, "ground_state": {"method": "r²SCAN+rVV10", "program": "dft", "energy_above_hull_meV_per_atom": 74, "magnetic_order": "none"}, "run_times": {"this_property": ["r²SCAN+rVV10 single point with band energies, 6 runs (8 atoms, 32 k-points): from 8 s (bands at 52 k-points) to 26 s (bands at 320 k-points) on 16 vCPUs (Intel Xeon), summing to 95 s.", "BoltzTraP2, band interpolation and Boltzmann transport (8 atoms, 2 bands, 807 irreducible k-points): 29 s on 4 vCPUs (AMD EPYC).", "Together these used 27 vCPU-minutes."]}}